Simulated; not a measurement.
{"formula": "Hf8C3P2N3", "space_group": "P-3m1", "property": "relaxed structure and formation energy", "method": {"name": "r²SCAN", "program": "dft", "known_error": "On compounds other than oxides and halides in our tests, it missed measured formation enthalpies by 0.06 eV per atom and volumes by 1.6% on average. Its competing phases and elements may have used any of our builds. Put on one zero, their energies agreed within 0.13 meV per atom in nine of ten, but about one magnetic run in fifty ended in another state."}, "notes": ["A learned potential took the relaxation's first steps, and DFT finished it. No distortion of lower symmetry was looked for, except any that an order of spins or orbitals brings, so the crystal may be unstable against one.", "The values with spin–orbit coupling rest on a further run, with no atom moved. All the others leave it out.", "The hull is built from a list of measured and predicted phases of these elements, in the same method. Most of those were relaxed by a learned potential and then loosely by DFT, which in a few left the potential's cell as it was.", "In our tests the cohesive energies of 22 transition metals missed by 0.4 eV per atom on average, and a compound carries its elements' errors in proportion.", "The states at the Fermi level are averaged over about 0.1 eV.", "A label such as Hf1 counts that element's sites, in the structure's order.", "Our list of phases has no other structure of this formula, so none was compared."], "structure": {"cell": {"a": 3.321, "c": 22.448}, "sites": [["Hf", "2c", 0, 0, 0.1731], ["Hf", "2c", 0, 0, 0.3315], ["Hf", "2d", "1/3", "2/3", 0.0575], ["Hf", "2d", "1/3", "2/3", 0.4414], ["C", "1a", 0, 0, 0], ["C", "2d", "1/3", "2/3", 0.8795], ["P", "2d", "1/3", "2/3", 0.254], ["N", "1b", 0, 0, 0.5], ["N", "2d", "1/3", "2/3", 0.6121]], "relaxed_in": "r²SCAN", "before_relaxation": {"source": "a calculated one from the Open Quantum Materials Database", "space_group": "P-3m1", "cell": {"a": 3.318, "c": 22.519}, "sites": [["Hf", "2c", 0, 0, 0.1726], ["Hf", "2c", 0, 0, 0.3316], ["Hf", "2d", "1/3", "2/3", 0.0574], ["Hf", "2d", "1/3", "2/3", 0.4416], ["C", "1a", 0, 0, 0], ["C", "2d", "1/3", "2/3", 0.8801], ["P", "2d", "1/3", "2/3", 0.2536], ["N", "1b", 0, 0, 0.5], ["N", "2d", "1/3", "2/3", 0.6123]]}}, "values": {"formation_energy_eV_per_atom": -1.431, "energy_above_hull_meV_per_atom": 105, "cohesive_energy_eV_per_atom": 7.36, "band_gap_eV": 0.0, "states_at_fermi_level_per_eV_per_atom": 0.18, "unenhanced_sommerfeld_coefficient_mJ_per_K2_per_mol_of_atoms": 0.43, "density_g_per_cm3": 12.14, "volume_Å3_per_atom": 13.4, "magnetic_order": "none", "formation_energy_with_spin_orbit_eV_per_atom": -1.428, "band_gap_with_spin_orbit_eV": 0.0, "states_at_fermi_level_with_spin_orbit_per_eV_per_atom": 0.19, "dimensions_of_bonding": 3, "is_polar": false, "nearest_neighbours_Å": {"Hf–C": 2.25, "Hf–N": 2.26, "Hf–P": 2.59}, "neighbours": {"Hf1": "3 C at 2.25 Å, 3 P at 2.64 Å and 10 Hf (3 at 3.23, 6 at 3.32 and 1 at 3.56 Å) [HfC₃P₃ octahedron, angles 78 to 95°]", "Hf2": "3 N at 2.30 Å, 3 P at 2.59 Å and 10 Hf (3 at 3.12, 6 at 3.32 and 1 at 3.56 Å) [HfN₃P₃ octahedron, angles 80 to 93°]", "Hf3": "6 C (3 at 2.31 and 3 at 2.38 Å) and 12 Hf (3 at 3.22, 3 at 3.23 and 6 at 3.32 Å) [HfC₆ octahedron]", "Hf4": "6 N (3 at 2.26 and 3 at 2.33 Å) and 12 Hf (3 at 3.12, 3 at 3.26 and 6 at 3.32 Å) [HfN₆ octahedron, angles 87 to 94°]", "C1 and C2": "6 Hf at 2.25 to 2.38 Å", "P": "6 Hf (3 at 2.59 and 3 at 2.64 Å)", "N1": "6 Hf at 2.33 Å", "N2": "6 Hf (3 at 2.26 and 3 at 2.30 Å)"}, "lowest_mixture_of_other_formulas": [{"formula": "Hf2CN", "space_group": "I4_1/amd", "share_of_atoms": 0.75, "formation_energy_eV_per_atom": -1.568, "structure_is_from": "our own calculations"}, {"formula": "HfP", "space_group": "P6_3/mmc", "share_of_atoms": 0.25, "formation_energy_eV_per_atom": -1.437, "structure_is_from": "the Materials Project"}], "energy_above_that_mixture_meV_per_atom": 105}, "notes_on_the_results": {"notes": ["Through its 0 to 6 C, 0 to 3 P and 0 to 6 N, each Hf shares a face with 0 to 1 Hf, edges with 9 to 12 Hf, and corners with 6 to 9 Hf (Hf–C/P/N–Hf 137 to 180°).", "The formation energy is relative to hcp Hf, graphite, black P (measured enthalpies usually start from red P or else from white P, which lies higher) and N₂ molecules.", "No lower state came from starting with parallel spins."]}, "run_times": {"relaxation_and_ground_state": ["The learned potential PET-MAD, first guess at the structure, which DFT may not use (16 atoms): 9 s on 4 vCPUs (AMD EPYC).", "r²SCAN single point, 2 runs (16 atoms): 22 s (225 k-points, light settings) and 24 s (49 k-points, spin-polarised) on 4 vCPUs (Intel Xeon).", "r²SCAN single point, 3 runs (16 atoms): from 9 s to 15 s (both of those: 225 k-points, spin-polarised, light settings) on 16 vCPUs (Intel Xeon), summing to 39 s.", "r²SCAN relaxation (16 atoms, 225 k-points, 6 steps): 14 s on 16 vCPUs (Intel Xeon).", "r²SCAN single point with band energies (16 atoms, 288 k-points, bands at 131 k-points): 31 s on 16 vCPUs (Intel Xeon).", "r²SCAN single point with density of states (16 atoms, 144 k-points, 1,152-point k-mesh for the density of states): 14 s on 16 vCPUs (Intel Xeon).", "r²SCAN+SOC single point with density of states (16 atoms, 144 k-points, 1,152-point k-mesh for the density of states): 73 s on 16 vCPUs (Intel Xeon).", "Together these used 49 vCPU-minutes."]}}